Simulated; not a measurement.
{"formula": "LiGe", "space_group": "I4_1/amd", "property": "relaxed structure and formation energy", "method": {"name": "r²SCAN", "program": "dft", "known_error": "On alloys and other crystals with few anions or none in our tests, it missed measured formation enthalpies by 0.05 eV per atom and volumes by 1.5% on average. Its competing phases and elements may have used one too. Put on one zero, their energies agreed within 0.13 meV per atom in nine of ten, but about one magnetic run in fifty ended in another state."}, "notes": ["A learned potential took the relaxation's first steps, and DFT finished it. No distortion of lower symmetry was looked for, except any that an order of spins or orbitals brings, so the crystal may be unstable against one.", "The hull is built from a list of measured and predicted phases of these elements, in the same method. Most of those were relaxed by a learned potential and then loosely by DFT, which in a few left the potential's cell as it was.", "The states at the Fermi level are averaged over about 0.1 eV.", "A label such as Li1 counts that element's sites, in the structure's order.", "The formation energy is relative to bcc Li and diamond Ge.", "A real form can lie above another if it is made at high pressure or temperature. DFT can also misrank two forms, as r²SCAN puts rutile above anatase, and hcp Co above bcc."], "values": {"formation_energy_eV_per_atom": -0.268, "energy_above_hull_meV_per_atom": 34, "cohesive_energy_eV_per_atom": 3.0, "band_gap_eV": 0.0, "states_at_fermi_level_per_eV_per_atom": 0.2, "unenhanced_sommerfeld_coefficient_mJ_per_K2_per_mol_of_atoms": 0.48, "density_g_per_cm3": 4.21, "volume_Å3_per_atom": 15.69, "magnetic_order": "none", "dimensions_of_bonding": 3, "is_polar": false, "nearest_neighbours_Å": {"Li–Li": 2.66, "Ge–Ge": 2.68, "Li–Ge": 2.68}, "neighbours": {"Li1": "8 Ge (4 at 2.68 and 4 at 2.85 Å) and 4 Li at 2.86 Å", "Li2": "4 Li (2 at 2.66 and 2 at 2.86 Å) and 8 Ge (2 at 2.84 and 6 at 2.86 Å) [cuboctahedron]", "Ge1": "4 Ge at 2.68 Å and 8 Li (4 at 2.85 and 4 at 2.86 Å)", "Ge2": "8 Li (2 at 2.68, 2 at 2.84 and 4 at 2.86 Å) and 4 Ge (2 at 2.68 and 2 at 3.04 Å) [cuboctahedron]"}, "lowest_mixture_of_other_formulas": [{"formula": "Li5Ge4", "space_group": "C2/m", "share_of_atoms": 0.9, "formation_energy_eV_per_atom": -0.313, "structure_is_from": "Alexandria"}, {"formula": "Ge", "share_of_atoms": 0.1}], "energy_above_that_mixture_meV_per_atom": 13}, "measured": ["Measured on LiGe (I41/a): density 3.75 g/cm³.", "Measured on LiGe (I41/a): volume 17.23 Å³/atom (293 K, diffraction)."], "structure": {"origin_choice": 2, "cell": {"a": 4.029, "c": 23.198}, "sites": [["Li", "4a", 0, 0.75, 0.125], ["Li", "8e", 0, 0.25, 0.0373], ["Ge", "4b", 0, 0.25, 0.375], ["Ge", "8e", 0, 0.25, 0.2009]], "relaxed_in": "r²SCAN", "before_relaxation": {"source": "a calculated one from the Materials Project", "space_group": "I4_1/amd", "origin_choice": 2, "cell": {"a": 4.031, "c": 23.014}, "sites": [["Li", "4a", 0, 0.75, 0.125], ["Li", "8e", 0, 0.25, 0.0377], ["Ge", "4b", 0, 0.25, 0.375], ["Ge", "8e", 0, 0.25, 0.2012]]}}, "notes_on_the_results": {"notes": ["The crystal lies 34 meV per atom above another structure of this formula, a measured one (COD 4030886) in space group I4_1/a. That structure has a formation energy of −0.302 eV per atom and 17.1 Å³ per atom, and is listed with 16 atoms in its primitive cell. On its own mesh of k-points, that structure's gap is zero in r²SCAN.", "The relaxed crystal is itself among the listed phases, one from the Materials Project, and the Materials Project or the COD lists a sample in its space group.", "No moments survive from a start with parallel spins."]}, "run_times": {"relaxation_and_ground_state": ["r²SCAN single point, 4 runs (12 atoms): from 6 s (243 k-points, light settings) to 13 s (576 k-points) on 4 vCPUs (AMD EPYC), summing to 38 s.", "r²SCAN relaxation (12 atoms, 243 k-points, 5 steps): 8 s on 16 vCPUs (AMD EPYC).", "r²SCAN single point with band energies (12 atoms, 256 k-points, bands at 106 k-points): 7 s on 16 vCPUs (AMD EPYC).", "Together these used 6.5 vCPU-minutes."]}}